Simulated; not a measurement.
{"formula": "Cr5Pt3", "space_group": "Cmmm", "property": "optical response and colour of a metal", "method": {"name": "r²SCAN", "program": "dft", "known_error": "In our tests on 21 metals, its reflectance near 633 nm missed the measured one by 4 percentage points in the median, but by 19 to 28 in copper, TiN and AuAl₂, and in an earlier test by 38 in VN."}, "notes": ["The spectrum is that of independent particles, without local fields or spin–orbit coupling. The free electrons' damping isn't calculated, but taken as 0.1 eV. The transitions between bands are smeared by 0.1 eV, and their lifetimes, which would smooth peaks and dips, are left out.", "A reflectance is a flat surface's at normal incidence, and the colour is that of its mirror reflection in daylight. They and ε are means over polarisations. The film is free-standing and has that mean ε, and the sunlight is AM1.5G. The sphere is far smaller than the wavelength, and a value for a range is a mean over photon energy. The dip is the lowest clear local minimum from 390 to 750 nm, and its place is only rough.", "These are the figures of the magnetic order that is given, and can change much with that order. The plasma energy and colour can be far off if the moments are false.", "The lowest plasmon is taken as the first energy at which ε₁ rises through zero with an ε₂ under 2, or under 5 if that zero is sharp. The strongest peak of energy loss can lie far higher. Over 8 eV ε₁ often grazes zero, so the plasmon can be many eV wide, and another zero could have counted. Its energy hasn't been tested against measurement.", "The remaining notes are on the crystal's structure and ground state.", "r²SCAN puts the magnetic metals Cr, Fe and Co too low in energy beside many of their compounds, so one that has been made can seem unstable, most of all where that element is among its competing phases.", "r²SCAN can give a metal moments that are too large, or that the real one lacks, and can choose the wrong order.", "r²SCAN's large moments on Cr made several metals' volumes over 5% too large in our tests."], "structure": {"cell": {"a": 7.563, "b": 7.728, "c": 3.925}, "sites": [["Cr", "2a", 0, 0, 0], ["Cr", "4e", 0.25, 0.25, 0], ["Cr", "4j", 0, 0.2618, 0.5], ["Pt", "2b", 0.5, 0, 0], ["Pt", "4h", 0.2382, 0, 0.5]], "relaxed_in": "r²SCAN", "starting_structure": "a calculated one from the Alexandria database"}, "values": {"unscreened_plasma_energy_of_free_electrons_eV": 4.11, "least_unscreened_plasma_energy_over_polarisations_eV": 4.02, "polarisation_of_plasmon_and_onset": "none, as they are those of the mean ε", "lowest_plasmon_eV": 11.47, "interband_onset_eV": null, "reflectance_percent": {"450 nm": 59, "550 nm": 54, "633 nm": 52, "650 nm": 53}, "permittivity_at_633_nm": {"ε1": 5.1, "ε2": 23}, "dip_in_reflectance": {"wavelength_nm": 610, "reflectance_percent": 52}, "interband_ε2": {"0.5 eV": 42, "0.75 eV": 42, "1 eV": 41, "1.25 eV": 34, "1.5 eV": 27, "2 eV": 22, "3 eV": 21, "5 eV": 7.5}, "colour_CIELAB": {"L*": 78, "a*": 0, "b*": -5, "C*": 5}, "sunlight_absorbed_by_an_opaque_piece_percent": 41, "daylight_through_a_10_nm_film_percent": 17, "width_of_hyperbolic_range_eV": 0.0, "absorption_of_a_small_sphere_in_water_um2_per_um3": {"400 to 700 nm": 10, "700 to 1350 nm": 4.6}, "mean_interband_ε2_from_800_to_2500_nm": 37}, "ground_state": {"method": "r²SCAN", "program": "dft", "energy_above_hull_meV_per_atom": 23, "magnetic_order": "ferrimagnetic"}, "notes_on_the_results": {"notes": ["The free electrons' plasma energy is 4.11 eV (4.1 along a, 4.0 along b and 4.2 along c). The mean ε₁ first rises through zero at 0.69 eV, but with an ε₂ of 45 that is too damped to count as a plasmon. The lowest zero that is sharp, or has little loss, is the plasmon at 11.47 eV.", "Up to 8 eV, the mean ε₂ of the transitions between bands has a local peak of 28 at 2.5 eV. It is already over 1 at 0.3 eV, the lowest energy that is looked at, so no onset is given. A clear window, in which it stays under 1 just above the plasmon, is looked for only where the plasmon lies under 5 eV.", "At 633 nm, by axis, ε is 1.4 + 29i along a, 7.3 + 18i along b and 6.6 + 22i along c. Depending on the polarisation, it reflects 59% along a, 47% along b and 51% along c, a contrast of 11 points by the unrounded values.", "The absorption of a small sphere of it in water has no strong, clear peak between 0.5 and 5 eV, but rises to 67 μm² per μm³ by 5 eV. The sphere's plasmon needs ε₁ near −3.5 and a small ε₂.", "From 0.67 eV to 1.32 eV, ε₁ is negative for one polarisation and positive for another, and that is the widest of several such stretches. But to count as hyperbolic it has to be larger in size than ε₂ in both, and no such range is 0.05 eV wide. Within that stretch it comes nearest at 0.80 eV, where ε is 15 + 40i along a, −7.0 + 46i along b and 7.3 + 54i along c."]}, "run_times": {"this_property": ["r²SCAN single point with independent-particle optics (8 atoms, 800 k-points, 200-point k-mesh for the optics, 142 bands, k·p interpolation between the k-points, spin-polarised): 34 s on 16 vCPUs (AMD EPYC)."]}}